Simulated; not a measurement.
{"formula": "AgAlTeSe", "space_group": "Cc", "property": "band gap under pressure", "method": {"name": "r²SCAN+rVV10, from cells of slightly less and more volume with the shape and atoms relaxed, at 0 K", "program": "dft", "known_error": "In our tests of r²SCAN on nine mostly stiff crystals without moments, the gap's dE/d ln V was on average 1.0 eV from the measured one and its dE/dP 7 meV per GPa, though a soft crystal's error per GPa can be many times that."}, "notes": ["The slopes leave out spin–orbit coupling, which can change them.", "The remaining notes are on the crystal's structure and ground state.", "r²SCAN+rVV10 puts Cu's and Ag's filled d levels too high, so such a compound's gap is typically 0.6 to 1.1 eV too narrow, and can close."], "values": {"gap_slope_with_pressure_meV_per_GPa": 64.6, "gap_slope_with_log_volume_eV": -3.57, "least_direct_gap_slope_with_log_volume_eV": -3.57, "hydrostatic_bulk_modulus_GPa": 55.2}, "structure": {"cell": {"a": 8.705, "b": 8.71, "c": 7.09, "beta": 126.13}, "sites": [["Ag", "4a", 0, 0.1357, 0], ["Al", "4a", 0.023, 0.3859, 0.4986], ["Te", "4a", 0.1528, 0.1362, 0.7495], ["Se", "4a", 0.1247, 0.3927, 0.2487]], "relaxed_in": "r²SCAN+rVV10", "starting_structure": "a calculated one from the Open Quantum Materials Database"}, "ground_state": {"method": "r²SCAN+rVV10", "program": "dft", "energy_above_hull_meV_per_atom": 25, "band_gap_eV": 1.67, "band_gap_with_spin_orbit_eV": 1.59, "magnetic_order": "none"}, "notes_on_the_results": {"notes": ["With 2% less and more volume (steps of 0.02 in ln V), and the shape and atoms relaxed, the pressure changes by +1.16 and −1.05 GPa, which is a bulk modulus of 55.2 GPa. Each 1% of volume changes a by 0.31%, b by 0.30% and c by 0.36%, and the angles too.", "The r²SCAN+rVV10 gap changes by +73 meV when squeezed and by −70 meV when stretched, so dE/d ln V is −3.57 eV and dE/dP is 64.6 meV per GPa.", "The gap stays direct, so the least direct gap has nearly the same slope."]}, "run_times": {"this_property": ["r²SCAN+rVV10 relaxation in a fixed cell, 9 runs (8 atoms, 180 k-points): from 9 s (1 step) to 29 s (5 steps) on 16 vCPUs (AMD EPYC), summing to 2.9 min.", "r²SCAN+rVV10 single point with band energies, 3 runs (8 atoms): from 19 s (48 k-points, bands at 45 k-points) to 29 s (45 k-points, bands at 45 k-points) on 4 vCPUs (AMD EPYC), summing to 70 s.", "Together these used 51 vCPU-minutes."]}}